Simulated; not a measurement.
{"formula": "Nb5GaSn2", "space_group": "I4/mcm", "property": "Bader charges", "method": {"name": "r²SCAN, with Bader's analysis of the density", "program": "our DFT code", "known_error": "In our tests on over 100 crystals, our DFT code's and VASP's mean charges of an element differed by 0.01 e in the median, and by about 0.3 e at most, in perchlorates, where our DFT code's match a calculation with all the electrons."}, "notes": ["Sites are numbered by element in the order of the structure's list, and are given only where an element's atoms differ by 0.05 e or more.", "A Bader charge is not an oxidation state: in a salt it's usually smaller, and in an alloy it also counts how the atoms share the space.", "Our own script averages the atoms' charges, and gives any maximum of the density on a bond between two like atoms of a non-metal or metalloid to those atoms.", "Electrons between the atoms, as in an electride, count as an atom's unless the density has a maximum there.", "The values leave out spin–orbit coupling."], "values": {"mean_charges_e": {"Nb": 0.58, "Ga": -0.9, "Sn": -1.0}, "charges_of_unlike_sites_e": {"Nb1": 0.44, "Nb2": 0.61}, "mean_basin_volumes_Å3": {"Nb": 17.0, "Ga": 16.7, "Sn": 22.6}}, "structure": {"cell": {"a": 10.675, "c": 5.154}, "sites": [["Nb", "4b", 0, 0.5, 0.25], ["Nb", "16k", 0.0711, 0.217, 0], ["Ga", "4a", 0, 0, 0.25], ["Sn", "8h", 0.1685, 0.6685, 0]], "relaxed_in": "r²SCAN", "starting_structure": "a measured one from the Crystallography Open Database"}, "ground_state": {"method": "r²SCAN", "program": "our DFT code", "energy_above_hull_meV_per_atom": 0, "magnetic_order": "none"}, "run_times": {"this_property": ["Our DFT code, r²SCAN single point with Bader charges (16 atoms, 320 k-points): 41 s on 4 vCPUs (AMD EPYC)."]}}